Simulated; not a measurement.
{"fragment": "SiH2I2", "formula": "SiH2I2", "covered_by": "(CH3)3CN*, 4 in the cell, or 2.4 a nm²", "face": "tetragonal MoSi₂(112)", "about": "Part of a network of reactions for the thermal atomic layer deposition of MoSi2 on itself. The slab was cut from the crystal at rev-vdW-DF2's lattice (a = 3.215, c = 7.867 Å), and is 8.3 Å thick, with its lowest 57% of atoms held and Si outermost. In rev-vdW-DF2 it had the lowest surface energy of 19 endings of 9 low-index faces that aren't polar, each in its smallest cell, at chemical potentials midway between those of the film's equilibria with its two neighbouring solids. In rev-vdW-DF2's tests of this slab with Cl, CO and an adatom, a finer k-mesh than the energies' moved an energy of adsorption by up to 0.02 eV (1.8%), a wider cell (where the site was the same) by 0.03 eV (2.3%), and more held layers by 0.09 eV (7.4%), where the percentages are of those energies' mean size. Its outer atoms shift off their symmetric places, in patterns that lie within 0.02 eV a cell of one another. The film is taken to be this form of the crystal, though it may grow in another, or be amorphous.", "method": "Plane-wave PAW DFT in our DFT code. rev-vdW-DF2 made the structures and vibrations, from starts that learned potentials proposed, and r²SCAN+rVV10, optB88-vdW and RPBE are single points on those structures. optB88-vdW is close kin to rev-vdW-DF2, so their agreement shows little. RPBE has no dispersion, so it binds large fragments too weakly, to the slab and to each other. A star marks what is adsorbed. Energies are electronic, with no zero-point energy unless they say so. PET-MAD ran with D3 dispersion. The slab is Mo32Si80, with its lowest 64 atoms held, in a cell of 1.65 nm² by 30 Å, with a dipole correction. Its k-mesh is 2×2 shifted for structures and 2×2 shifted for energies, which are extrapolated from a Gaussian smearing of 0.2 eV. Each energy had a search for lower electronic states. rev-vdW-DF2's also tested for a magnet, and the other methods have spin only where it found one. In a bond or a structure the slab's atoms are marked (s) and the layer's (l), and z is from the slab's highest atom under the layer alone. Atoms count as bonded within 1.22 times the sum of their covalent radii plus 0.1 Å, and hollows of different stacking aren't told apart. Wavenumbers are with the slab held still, so by the reduced mass the stretch of a bond to one of its atoms is too low, by up to about half where that atom is much the lighter. The layer is held still too, so the stretch of a heavy atom's bond to one of its light atoms can be several times too low. The layer's copies are spectators, and whatever the equation names is added to them. Every structure has that same count, which stay whole on the slab but are arranged anew, and its energy is taken against the layer alone, as its own search arranged it, which needn't be the lowest way. What is added can squeeze the spectators into the rest of a small cell, which can cost more than on a wide face at this coverage. Only a metal atom that is added, bare or in a complex, may bond to spectators, and not if one of its ligands is their like. Any other bond to one counts as another species, and so as another step. Whether such a layer would form, or last at a process's temperature, isn't tested here.", "the_layer_alone_in_rev-vdW-DF2": {"copies_by_their_bonds": {"N to 1 Mo and 2 Si": 4}}, "known_errors": ["Against 9 binding energies of H, O and small molecules on Ru, Rh and Ir, derived from measurements, the mean absolute error was 0.33 eV (29% of the mean size) in rev-vdW-DF2, 0.49 (43%) in r²SCAN+rVV10, 0.33 (29%) in optB88-vdW and 0.29 (25%) in RPBE. In rev-vdW-DF2, all of them were too strong. RPBE's error is mostly that of NH₃ and two alkanes, which it binds too weakly or not at all. In rev-vdW-DF2, 7 differences between them of over 0.2 eV (0.61 on average) were 25% off, and 100% had the right sign. So rev-vdW-DF2 missed our pass mark (0.2 eV and 25%, with differences under 50% off and 85% right in sign). Trends between faces are barely tested. No measured case had a halogen, a precursor or a large ligand, or was on Mo or a compound.", "That check is of clean faces. Among spectators only two values were checked, water's binding among O on Ru and CO's barrier to burning among O on Rh (with 0.44 of a layer, against the measured 0.5), and the mean absolute error was 0.18 eV (20% of the mean size) in rev-vdW-DF2, 0.33 (37%) in r²SCAN+rVV10, 0.18 (21%) in optB88-vdW and 0.27 (30%) in RPBE. These are too few for a pass.", "A lower arrangement may exist. A fragment that is no step's reactant has seldom had such a start.", "Of 161 random states and tops on covered faces, a search twice as long from another seed found one lower by over 0.1 eV for 29 (18%), by 1.12 eV at most, and only a higher one for 25. It found one for 1 of the 2 that had none.", "In 14 random cases with no spin in the narrower cells, VASP's r²SCAN+rVV10 gave the saddles' heights over their two ends within 0.008 eV of this program's on average (1.0% of their mean size), and 0.04 eV at worst."], "search": "The learned potential PET-MAD relaxed 56 starts, and then 32 changes to the lowest. The starts brought the free molecule down onto the layer or into a hole in it, or took its poses from the clean face, so a lower form may lie behind a barrier. Some were set aside, as it bonded to a spectator (1 start). Another learned potential relaxed the lowest again. DFT relaxed 4 of the proposed structures.", "reaction": "SiH2I2(g) → SiH2I2*", "its_energy_eV": {"covered": {"rev-vdW-DF2": -0.43, "r²SCAN+rVV10": -0.43, "optB88-vdW": -0.58, "RPBE": 0.23, "range": "0.81 eV, 194% of their mean size (0.15 eV without RPBE)", "signs": "differ, but only by RPBE's"}, "clean": {"rev-vdW-DF2": -0.64, "r²SCAN+rVV10": -0.65, "optB88-vdW": -0.71, "RPBE": 0.17}}, "rise_from_the_clean_face_eV": {"rev-vdW-DF2": 0.21, "r²SCAN+rVV10": 0.22, "optB88-vdW": 0.13, "RPBE": 0.06, "range": "0.16 eV, 103% of their mean size (0.09 eV without RPBE)", "signs": "agree"}, "in_rev-vdW-DF2": {"bonded": "it lies clear of the slab", "bonded_on_the_clean_face": "no bond to the slab", "bonds_to_the_slab_Å": "none, and the nearest contact is 3.82 Å", "own_bonds_Å": {"I1–Si2": 2.46, "Si2–H3": 1.49, "Si2–H4": 1.48, "Si2–I5": 2.46}, "bader_charge_e": 0.01, "bader_charges_e": {"I1": -0.51, "Si2": 2.27, "H3": -0.61, "H4": -0.62, "I5": -0.51}, "work_function_eV": {"the_layer_alone": 3.35, "with_it": 3.57}, "wavenumbers_cm-1": "17 18 21 25 31 60 82 309 371 475 642 762 887 2169 2203", "to_the_nearest_spectators_Å": ["I1–H(l) 3.23", "I5–H(l) 3.27", "I1–H(l) 3.43"], "structure_Å": "I1 0.00 0.00 6.01; Si2 1.95 -0.69 4.67; H3 1.92 0.02 3.36; H4 1.89 -2.16 4.52; I5 4.03 -0.11 5.84; H(l) -0.99 -1.69 3.43; H(l) 5.55 -1.69 3.42; H(l) 0.08 2.54 3.70"}, "notes": ["Some of the clean face's values are from a cell of another width."], "run_times": ["a search for a fragment's layers with the learned potential PET-MAD (224 atoms): 6,146 s on 16 vCPUs (AMD EPYC).", "anneals by molecular dynamics, and relaxations with a learned potential, and not DFT (168 atoms): 145 s on one shared H100.", "relaxations with a learned potential, and not DFT, 2 runs (168 to 173 atoms): 2 to 4 s each on one shared H100.", "rev-vdW-DF2 relaxation of a slab in our DFT code, 6 runs (168 to 173 atoms): 158 to 782 s each on 16 vCPUs (AMD EPYC, Intel Xeon).", "rev-vdW-DF2 single point on a slab in our DFT code, with a search for lower electronic states, 4 runs (168 to 173 atoms): 95 to 275 s each on 16 vCPUs (AMD EPYC, Intel Xeon).", "a search for a fragment's poses with the learned potential PET-MAD (117 atoms): 452 s on 16 vCPUs (AMD EPYC).", "a search for a fragment's poses among spectators with the learned potential PET-MAD (173 atoms): 776 s on 16 vCPUs (AMD EPYC).", "r²SCAN+rVV10 single point on a slab in our DFT code, with a search for lower electronic states, 2 runs (168 to 173 atoms): 254 to 440 s each on 16 vCPUs (AMD EPYC, Intel Xeon).", "optB88-vdW single point on a slab in our DFT code, with a search for lower electronic states, 2 runs (168 to 173 atoms): 49 to 84 s each on 16 vCPUs (AMD EPYC).", "RPBE single point on a slab in our DFT code, with a search for lower electronic states, 2 runs (168 to 173 atoms): 35 to 81 s each on 16 vCPUs (AMD EPYC, Intel Xeon).", "rev-vdW-DF2 force constants of an adsorbate by finite differences in our DFT code (173 atoms): 1,648 s on 16 vCPUs (Intel Xeon)."]}